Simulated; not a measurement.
{"formula": "TlWBr6", "space_group": "C2/c", "property": "orbital make-up of the electronic states", "method": {"name": "r²SCAN+U+rVV10 (U = 3 eV on W), with Löwdin's projections of the states", "program": "our DFT code", "known_error": "In our tests on eleven compounds of Cr to Ni, VASP's U, which acts on other orbitals than our DFT code's, gave the d states 1 to 9 points more of the valence edge, in one made the lowest empty state another band's, and moved the d states' centre up by up to 0.4 eV and the anion's p down by up to 0.6 in the five where those were compared, while another choice of orbitals often changes a share by 10 to 60% of itself."}, "notes": ["Our DFT code projects the states on free atoms' orbitals, made orthogonal by Löwdin's method, and our own script averages over energy, so counts and shares are approximate.", "A shell's centre is the mean energy of the middle 80% of its filled states, over all its element's atoms, and its marks are the means around their 10% and 90% points. Its count includes its share of the bonds, so a formally empty shell has one too.", "Energies are from the valence-band top, and states are counted down to −17 eV. A shell may have gaps between its marks, so its centre is a mean and needn't be a level. Weight in a distant band can pull a mark far out, and the centre too.", "The U lowers the filled states of the shell that it acts on and raises the empty ones, so these figures depend on its size.", "The shares of the highest filled and the lowest empty state are means over any states that are degenerate with them. Those within 0.3 eV can differ, since a flatter band nearby can outweigh that state.", "The rest of the states lies in shells that aren't named, such as most elements' outer s, or in no orbital, as between the atoms. Most metals' empty p shells aren't projected on, so their neighbours' counts and shares take in part of that weight.", "These states are calculated without spin–orbit coupling, which would split Br 4p, Tl 6p and W 5d.", "The remaining notes are on the crystal's structure and ground state.", "The magnetic orders were compared without spin–orbit coupling, which is strong on W, and can change which is lowest.", "r²SCAN+U+rVV10 can choose the wrong magnetic order, or give one to a crystal that really has none."], "caution": "The crystal's structure or ground state is in some doubt; see the notes after the results.", "values": {"filled_shells": {"Tl 6s": {"electrons_per_atom": 2.0, "centre_eV": -3.31, "lower_mark_eV": -5.1, "upper_mark_eV": -0.4}, "Tl 6p": {"electrons_per_atom": 0.9, "centre_eV": null, "lower_mark_eV": null, "upper_mark_eV": -0.9}, "W 5d": {"electrons_per_atom": 4.3, "centre_eV": null, "lower_mark_eV": null, "upper_mark_eV": -1.2}, "Br 4p": {"electrons_per_atom": 5.2, "centre_eV": -2.08, "lower_mark_eV": -4.2, "upper_mark_eV": -0.6}}, "shares_within_0.3_eV_of_the_valence_band_top_percent": {"Br 4p": 60, "W 5d": 24, "Tl 6s": 12, "Tl 6p": 3, "the rest": 1}, "shares_within_0.3_eV_of_the_conduction_band_bottom_percent": {"W 5d": 63, "Br 4p": 34, "Tl 6p": 1, "Tl 6s": 1, "the rest": 2}, "shares_of_the_highest_filled_state_percent": {"Br 4p": 61, "W 5d": 22, "Tl 6s": 15, "Tl 6p": 2, "the rest": 1}, "shares_of_the_lowest_empty_state_percent": {"W 5d": 64, "Br 4p": 32, "Tl 6p": 1, "Tl 6s": 1, "the rest": 2}}, "structure": {"cell": {"a": 10.19, "b": 8.726, "c": 11.419, "beta": 95.18}, "sites": [["Tl", "4e", 0, 0.507, 0.25], ["W", "4c", 0.25, 0.25, 0], ["Br", "8f", 0.0282, 0.1722, 0.9174], ["Br", "8f", 0.1857, 0.2032, 0.206], ["Br", "8f", 0.1803, 0.4731, 0.5059]], "relaxed_in": "r²SCAN+U+rVV10 (U = 3 eV on W)", "starting_structure": "a calculated one from the Alexandria database"}, "ground_state": {"method": "r²SCAN+U+rVV10", "program": "our DFT code", "energy_above_hull_meV_per_atom": 12, "magnetic_order": "antiferromagnetic", "kind_of_order_is_decided_in_this_method": false}, "notes_on_the_results": {"notes": ["Part of Tl 6p lies far down, among the s bands, which pull its lower mark down to −14.7 eV, and can pull its centre too, which comes out at −5.01 eV, so neither is given as a value.", "Part of W 5d lies far down, among the s bands, which pull its lower mark down to −8.2 eV, and can pull its centre too, which comes out at −3.60 eV, so neither is given as a value.", "The remaining notes are on the crystal's structure and ground state.", "The crystal's relaxation moved far from the starting structure.", "The magnetic order is undecided, since the lowest states are too close to rank with confidence.", "The gap depends on the order: in r²SCAN+U+rVV10 and on the same k-points, another state, with a net moment of 1.0 μB per formula unit, has a gap that is 0.43 eV narrower.", "The electrons with a U may settle in several states, and this is the lowest that a search found in this cell.", "The gap in r²SCAN+U+rVV10 may be too narrow, but a U on Mo or W can also open a gap in a crystal that is really a metal."]}, "run_times": {"this_property": ["Our DFT code, r²SCAN+U+rVV10 single point with density of states (32 atoms, 3×3×3 k-mesh, 210-point k-mesh for the density of states, spin-polarised): 4.5 min on 16 vCPUs (AMD EPYC)."]}}